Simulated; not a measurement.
{"formula": "CaAl2Sb2O7", "space_group": "R32", "property": "band gap under pressure", "method": {"name": "r²SCAN, from cells of slightly less and more volume with the shape and atoms relaxed, at 0 K", "program": "dft", "known_error": "In our tests of r²SCAN on nine mostly stiff crystals without moments, the gap's dE/d ln V was on average 1.0 eV from the measured one and its dE/dP 7 meV per GPa, though a soft crystal's error per GPa can be many times that."}, "notes": ["The slopes leave out spin–orbit coupling, which can change them.", "The remaining notes are on the crystal's structure and ground state.", "The gap in r²SCAN is typically 20 to 30% too narrow, by our tests."], "structure": {"cell": {"a": 5.271, "c": 22.7}, "sites": [["Ca", "3a", 0, 0, 0], ["Al", "6c", 0, 0, 0.4239], ["Sb", "6c", 0, 0, 0.2221], ["O", "3b", 0, 0, 0.5], ["O", "18f", -0.0004, 0.6311, 0.0654]], "relaxed_in": "r²SCAN", "starting_structure": "a calculated one, made by putting other elements into a structure from the Materials Project or the Crystallography Open Database and relaxing it with the learned potential PET-OMat"}, "values": {"gap_slope_with_pressure_meV_per_GPa": -41.8, "gap_slope_with_log_volume_eV": 2.8, "least_direct_gap_slope_with_log_volume_eV": 1.47, "hydrostatic_bulk_modulus_GPa": 66.9}, "ground_state": {"method": "r²SCAN", "program": "dft", "energy_above_hull_meV_per_atom": 54, "band_gap_eV": 3.67, "band_gap_with_spin_orbit_eV": 3.65, "magnetic_order": "none"}, "notes_on_the_results": {"notes": ["With 2% less and more volume (steps of 0.02 in ln V), and the shape and atoms relaxed, the pressure changes by +1.39 and −1.28 GPa, which is a bulk modulus of 66.9 GPa. Each 1% of volume changes a by 0.27% and c by 0.46%.", "The r²SCAN gap changes by −58 meV when squeezed and by +54 meV when stretched, so dE/d ln V is 2.80 eV and dE/dP is −41.8 meV per GPa.", "The least direct gap changes by −32 meV when squeezed and by +27 meV when stretched, so its dE/d ln V is 1.47 eV and its dE/dP is −22.0 meV per GPa."]}, "run_times": {"this_property": ["r²SCAN relaxation in a fixed cell, 5 runs (12 atoms, 196 k-points): from 5 s (1 step) to 16 s (5 steps) on 16 vCPUs (AMD EPYC), summing to 48 s.", "r²SCAN single point with band energies, 3 runs (12 atoms, 49 k-points, bands at 29 k-points): 10 to 11 s each on 4 vCPUs (AMD EPYC), summing to 32 s.", "Together these used 15 vCPU-minutes."]}}